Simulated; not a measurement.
{"formula": "AgIn2PSe2", "space_group": "I-4m2", "property": "self-trapping of a carrier as a small polaron", "of": {"carrier": "electron"}, "method": {"name": "r²SCAN+rVV10 supercell at one k-point, searched from several distortions in PBEsol, with the carrier's self-interaction avoided by taking its energy from an orbital of the distorted, neutral cell and its forces from a run with a twentieth of it", "program": "VASP 6.6.1, with our DFT code for the permittivities", "known_error": "In 34 cases in oxides and halides, of which only three were free holes, it agreed with measurement on whether a carrier traps itself."}, "notes": ["A starting distortion around a single atom was calculated for In, and for no other element.", "The remaining notes are on the crystal's structure and ground state.", "r²SCAN+rVV10 puts Cu's and Ag's filled d levels too high, so such a compound's gap is typically 0.6 to 1.1 eV too narrow, and can close."], "structure": {"cell": {"a": 4.18, "c": 18.456}, "sites": [["Ag", "2a", 0, 0, 0], ["In", "4e", 0, 0, 0.3289], ["P", "2c", 0, 0.5, 0.25], ["Se", "4f", 0, 0.5, 0.5865]], "relaxed_in": "r²SCAN+rVV10", "starting_structure": "a calculated one, made by putting other elements into a structure from the Materials Project or the Crystallography Open Database and relaxing it with the learned potential PET-OMat"}, "values": {"trapping_energy_eV": 0.0}, "ground_state": {"method": "r²SCAN+rVV10", "program": "our DFT code", "energy_above_hull_meV_per_atom": 16, "magnetic_order": "none"}, "notes_on_the_results": {"notes": ["The supercell has 54 atoms, and its images lie 12.5 Å apart. In that cell, at one mean-value k-point, away from Γ, VASP relaxed two starting distortions with PBEsol, in which none bound the electron, and then the likeliest of them with r²SCAN+rVV10. In r²SCAN+rVV10, at that k-point, the undistorted cell's lowest empty orbital is 39% on Se, 35% on In, 15% on P and 11% on Ag, counting only what lies within spheres about the atoms, which would miss much of it if it is s-like.", "No self-trapped electron was found. From the likeliest starting structure it spread too far to count as localised in both functionals, even when the forces that it exerts on the atoms were artificially increased. So the trapping energy is given as 0. A large polaron, wider than the cell, isn't ruled out."]}, "run_times": {"this_property": ["Our DFT code, r²SCAN single point, 2 runs (6 atoms): 8 s (64 k-points) and 12 s (243 k-points) on 4 vCPUs (AMD EPYC).", "Our DFT code, r²SCAN single point with band energies, 3 runs (6 atoms, 144 k-points): from 10 s (bands at 3 k-points) to 20 s (bands at 92 k-points) on 4 vCPUs (AMD EPYC), summing to 41 s.", "Our DFT code, r²SCAN DFPT permittivity and Born charges with their ground state (6 atoms, 64 k-points): 3.1 min on 4 vCPUs (AMD EPYC).", "Our DFT code, r²SCAN DFPT Γ-point phonons with their ground state (6 atoms, 64 k-points): 12 min on 4 vCPUs (AMD EPYC).", "pydefect, finite-size charge corrections: 2 s on 4 vCPUs (AMD EPYC)."]}}